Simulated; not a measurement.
{"formula": "CuZn2AlSe4", "space_group": "I-42m", "property": "band gap under pressure", "method": {"name": "r²SCAN, from cells of slightly less and more volume with the shape and atoms relaxed, at 0 K", "program": "dft", "known_error": "In our tests of r²SCAN on nine mostly stiff crystals without moments, the gap's dE/d ln V was on average 1.0 eV from the measured one and its dE/dP 7 meV per GPa, though a soft crystal's error per GPa can be many times that."}, "notes": ["The remaining notes are on the crystal's structure and ground state.", "r²SCAN puts Cu's and Ag's filled d levels too high, so such a compound's gap is typically 0.6 to 1.1 eV too narrow, and can close."], "structure": {"cell": {"a": 5.631, "c": 11.186}, "sites": [["Cu", "2a", 0, 0, 0], ["Zn", "4d", 0, 0.5, 0.25], ["Al", "2b", 0, 0, 0.5], ["Se", "8i", 0.2486, 0.2486, 0.3782]], "relaxed_in": "r²SCAN", "starting_structure": "a calculated one, made by putting other elements into a structure from the Materials Project or the Crystallography Open Database and relaxing it with the learned potential PET-OMat"}, "values": {"gap_slope_with_pressure_meV_per_GPa": 78.1, "gap_slope_with_log_volume_eV": -5.34, "least_direct_gap_slope_with_log_volume_eV": -5.34, "hydrostatic_bulk_modulus_GPa": 68.4}, "ground_state": {"method": "r²SCAN", "program": "dft", "energy_above_hull_meV_per_atom": 0, "band_gap_eV": 1.47, "magnetic_order": "none"}, "notes_on_the_results": {"notes": ["With 2% less and more volume (steps of 0.02 in ln V), and the shape and atoms relaxed, the pressure changes by +1.43 and −1.31 GPa, which is a bulk modulus of 68.4 GPa. Each 1% of volume changes a by 0.34% and c by 0.31%.", "The r²SCAN gap changes by +108 meV when squeezed and by −106 meV when stretched, so dE/d ln V is −5.34 eV and dE/dP is 78.1 meV per GPa.", "The gap stays direct, so the least direct gap has nearly the same slope."]}, "run_times": {"this_property": ["r²SCAN relaxation in a fixed cell, 5 runs (8 atoms, 245 k-points): from 14 s (1 step) to 51 s (3 steps) on 4 vCPUs, summing to 2.6 min.", "r²SCAN single point with band energies, 3 runs (8 atoms, 75 k-points): from 17 s (bands at 40 k-points) to 17 s (bands at 37 k-points) on 4 vCPUs (Intel Xeon), summing to 51 s.", "Together these used 14 vCPU-minutes."]}}